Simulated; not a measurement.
{"fragment": "CH2NH2", "formula": "CH4N", "face": "Ru(10-15)", "about": "Part of a network of reactions for the thermal atomic layer deposition of Ru on itself. The slab was cut from the crystal at rev-vdW-DF2's lattice (a = 2.711, c = 4.276 Å), and is 7.2 Å thick, with its lowest 50% of atoms held. It has narrow (0001) terraces, between steps of both close-packed sorts. In rev-vdW-DF2's tests of this slab with Cl, CO and an adatom, a finer k-mesh than the energies' moved an energy of adsorption by up to 0.01 eV (0.6%), a wider cell (where the site was the same) by 0.01 eV (0.6%), and more held layers by 0.13 eV (7.0%), where the percentages are of those energies' mean size.", "method": "Plane-wave PAW DFT. rev-vdW-DF2 made the structures and vibrations, from starts that learned potentials proposed, and r²SCAN+rVV10, optB88-vdW and RPBE are single points on those structures. optB88-vdW is close kin to rev-vdW-DF2, so their agreement shows little, and RPBE has no dispersion, so it binds large fragments too weakly. A star marks what is adsorbed. Each fragment is alone in its cell on a clean face, where a film that grows is crowded and rough. Energies are electronic, with no zero-point energy unless they say so. The slab is Ru80, with its lowest 40 atoms held, in a cell of 1.35 nm² by 22.5 Å, with a dipole correction. Its k-mesh is 2×2 shifted for structures and 3×3 for energies, which are extrapolated from a Gaussian smearing of 0.2 eV. Each energy had a search for lower electronic states. rev-vdW-DF2's also tested for a magnet, and the other methods have spin only where it found one. Free molecules and solids were relaxed in rev-vdW-DF2 too, in cells and meshes of their own, and each method has one cutoff for them and the slab. Atoms count as bonded within 1.22 times the sum of their covalent radii plus 0.1 Å, and hollows of different stacking aren't told apart. Wavenumbers are with the slab held still, so by the reduced mass the stretch of a bond to one of its atoms is too low, by up to about half where that atom is much the lighter.", "search": "The learned potential PET-MAD relaxed 40 starts, which were made by docking it at random sites. It then tried 16 changes to the lowest. Another learned potential relaxed 96 more starts. DFT relaxed 5 of the proposed structures.", "known_errors": ["Against 9 binding energies of H, O and small molecules on Ru, Rh and Ir, derived from measurements, the mean absolute error was 0.33 eV (29% of the mean size) in rev-vdW-DF2, 0.49 (43%) in r²SCAN+rVV10, 0.33 (29%) in optB88-vdW and 0.29 (25%) in RPBE. In rev-vdW-DF2, all of them were too strong. RPBE's error is mostly that of NH₃ and two alkanes, which it binds too weakly or not at all. In rev-vdW-DF2, 7 differences between them of over 0.2 eV (0.61 on average) were 25% off, and 100% had the right sign. So rev-vdW-DF2 missed our pass mark (0.2 eV and 25%, with differences under 50% off and 85% right in sign). Trends between faces are barely tested. No measured case had a halogen, a precursor or a large ligand, or was on Mo or a compound.", "A random 75 early fragments were searched again, about three times as hard and from another seed. In rev-vdW-DF2 that found a state over 0.1 eV lower (3% of a mean formation energy) in 6 of them, by at most 0.8 eV. The larger ones among them had had about 50 to 65 starts on PET-MAD, where later ones have 112."], "formation_energy_eV": {"reaction": "CH4(g) + NH3(g) → CH2NH2* + 1.5 H2(g)", "rev-vdW-DF2": -0.31, "r²SCAN+rVV10": -0.33, "optB88-vdW": -0.29, "RPBE": 0.55, "range": "0.88 eV, 238% of their mean size (0.04 eV without RPBE)", "signs": "differ, but only by RPBE's"}, "in_rev-vdW-DF2": {"bonded": "C to 1 Ru; N to 1 Ru", "bonds_to_the_slab_Å": {"C1–Ru(s)": [2.11], "N4–Ru(s)": [2.15]}, "own_bonds_Å": {"C1–H2": 1.1, "C1–H3": 1.1, "C1–N4": 1.48, "N4–H5": 1.03, "N4–H6": 1.02}, "bader_charge_e": -0.09, "bader_charges_e": {"C1": 0.09, "H2": 0.02, "H3": 0.04, "N4": -1.0, "H5": 0.39, "H6": 0.38}, "work_function_eV": {"clean": 4.87, "with_it": 4.33}, "d_band_centre_of_the_bonded_atoms_when_clean_eV": -1.32, "largest_move_of_a_slab_atom_Å": 0.08, "wavenumbers_cm-1": "78 118 144 395 463 537 560 896 988 997 1072 1258 1384 1539 2947 3019 3303 3402", "poses_and_their_eV_above_it_on_the_structures_mesh": [["C to 1 Ru; N to 1 Ru", 0.0], ["C to 1 Ru; N to 1 Ru", 0.22], ["C to 2 Ru; N to 1 Ru", 0.26], ["C to 2 Ru; N to 1 Ru", 0.37], ["C to 2 Ru; N to 1 Ru", 0.39]], "structure_Å": "C1 0.00 0.00 1.73; H2 0.70 0.35 2.50; H3 -1.01 0.41 1.90; N4 -0.02 -1.48 1.70; H5 -0.97 -1.85 1.56; H6 0.39 -1.92 2.53; Ru(s) 0.79 0.68 -0.10; Ru(s) 1.05 -1.94 -0.10"}, "run_times": ["a search for a fragment's poses with the learned potential PET-MAD (86 atoms): 158 s on 16 vCPUs (Intel Xeon).", "relaxations with a learned potential, and not DFT (86 atoms): 13 s on one shared H100.", "rev-vdW-DF2 relaxation of a slab, 6 runs (80 to 86 atoms): 45 to 243 s each on 16 vCPUs (AMD EPYC, Intel Xeon).", "rev-vdW-DF2 single point on a slab, with a search for lower electronic states, 3 runs (80 to 86 atoms): 29 to 453 s each on 16 vCPUs (AMD EPYC).", "r²SCAN+rVV10 single point on a slab, with a search for lower electronic states, 2 runs (80 to 86 atoms): 156 to 454 s each on 16 vCPUs (AMD EPYC, Intel Xeon).", "optB88-vdW single point on a slab, with a search for lower electronic states, 2 runs (80 to 86 atoms): 54 to 206 s each on 16 vCPUs (AMD EPYC, Intel Xeon).", "RPBE single point on a slab, with a search for lower electronic states, 2 runs (80 to 86 atoms): 37 to 60 s each on 16 vCPUs (AMD EPYC).", "rev-vdW-DF2 force constants of an adsorbate by finite differences in the DFT code (86 atoms): 931 s on 16 vCPUs (AMD EPYC)."]}